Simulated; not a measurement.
{"formula": "Ca3SiO5", "space_group": "R3m", "property": "elastic stiffness", "method": {"name": "r²SCAN, from the stresses under small strains with the atoms relaxed, at 0 K", "program": "dft", "known_error": "In our tests of r²SCAN on semiconductors and insulators without moments, the bulk modulus was typically 6% from the measured one (167 crystals), and the shear modulus 4%, mostly too high (57)."}, "notes": ["The remaining notes are on the crystal's structure and ground state.", "The gap in r²SCAN is typically 20 to 30% too narrow, by our tests."], "caution": "Some of these results are doubtful; see the notes after them.", "values": {"bulk_modulus_GPa": null, "shear_modulus_GPa": null, "young_modulus_GPa": null, "poisson_ratio": null, "elastically_stable": null, "elastic_constants_GPa": null, "density_g_per_cm3": 3.13}, "measured": ["Measured: density 3.139 g/cm³ (hatrurite, 298 K).", "Measured: density 3.22 g/cm³ (rhombohedral)."], "structure": {"cell": {"a": 7.028, "c": 25.458}, "sites": [["Ca", "9b", 0.158, 0.842, 0], ["Ca", "9b", 0.1745, 0.8255, 0.5463], ["Ca", "9b", 0.1749, 0.8251, 0.7792], ["Si", "3a", 0, 0, 0.2274], ["Si", "3a", 0, 0, 0.4492], ["Si", "3a", 0, 0, 0.6608], ["O", "3a", 0, 0, 0.0657], ["O", "3a", 0, 0, 0.291], ["O", "3a", 0, 0, 0.3862], ["O", "3a", 0, 0, 0.5955], ["O", "3a", 0, 0, 0.8141], ["O", "3a", 0, 0, 0.9413], ["O", "9b", 0.1256, 0.8744, 0.6833], ["O", "9b", 0.2061, 0.7939, 0.8748], ["O", "9b", 0.2084, 0.7916, 0.1393]], "relaxed_in": "r²SCAN", "starting_structure": "a calculated one from the Materials Project"}, "ground_state": {"method": "r²SCAN", "program": "dft", "energy_above_hull_meV_per_atom": 60, "magnetic_order": "none"}, "notes_on_the_results": {"notes": ["A strain of about 1% moves atoms by up to 1.45 Å, and that cell ends about 14 meV per atom below the relaxed crystal. So the crystal is unstable, or only a small barrier keeps it from a lower structure, and there are no reliable elastic constants. Atoms of the site O9, counting that element's sites in the structure's order, move furthest, one of them roughly along c, under the strain ε₃ = −1%, ε₄ = +1.5% (x along a and y in the plane of a and b).", "A linear fit to the stresses all the same gives, in GPa, C₁₁ = 191, C₁₂ = 105, C₁₃ = 69.0, C₃₃ = 42.9, C₄₄ = 44.2, C₁₄ = 7.4 (atoms relaxed under strains of about 1%, x along a and y in the plane of a and b). Hill's mean of those gives a bulk modulus of 65.4 GPa and a shear modulus of 27.8 GPa. These numbers may be far off, and don't count as results.", "That fit includes the lower structure's stress, so its numbers aren't this crystal's.", "The remaining notes are on the crystal's structure and ground state.", "Another structure of this formula, one from the Materials Project in space group P-1, lies 44 meV per atom below the crystal."]}, "run_times": {"this_property": ["r²SCAN relaxation in a fixed cell for the elastic constants, 4 runs (27 atoms, 4×4×4 k-mesh): from 65 s (7 steps) to 3.5 min (23 steps) on 16 vCPUs (AMD EPYC), summing to 7.1 min."]}}